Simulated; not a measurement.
{"material": "amorphous SiO₂/largely crystalline HfO₂ with an oxide layer of 75% Mo and 25% Ta", "family": "dipole layers between amorphous silica and largely crystalline hafnia", "design": {"dopant": "Ta", "codopant": "Mo", "share": 75}, "added_cations_1e14_per_cm2": {"Mo": 5.44, "Ta": 1.81}, "method": "Learned potentials made this structure. NEP89 quenched the two films, and PET-MAD relaxed them, and then, with every mass set to 25 u, melted the middle of the stack at 5000 K, held it at 3200 K for 4.5 ps, cooled it to 1400 K in 9 ps and then to 100 K, and relaxed it. r²SCAN at 500 eV (PAW, Γ point, dipole correction) then relaxed it for up to 12 steps, towards 0.12 eV/Å. Atoms tagged 0 stayed where the potentials put them, and those tagged 2 moved as one body. The undoped stacks' and crystalline oxides' values were calculated beforehand in the DFT code, with the same PAW files. A threshold shift is the vacuum step of a blank, which is the same stack with a layer of HfO₂, less this stack's.", "check_against_measurements": "This method missed its check: for six elements, differences between mean shifts were 0.32 V off, where 0.25 was allowed and predicting no change gives 0.44. That supports a large change's direction, and not its size. The other quantities are unchecked. No measured shift was compared for Mo.", "limits": "There is no silicon channel, gate metal or fixed charge, and the layer was put at the interface by hand. The potentials have no explicit long-range electrostatics. PET-MAD's energies favour large dipoles more than r²SCAN's do, so it probably exaggerates differences between layers. The slab's free faces can set its gap. The melt's height is fixed by an assumed volume for each oxide, which the added thickness mostly repeats.", "note": "This is one small glass. Its step scatters from glass to glass by 0.6 to 1.2 V, depending on the layer, so only the mean of many is a prediction. A state's shares are as the DFT code divides it among the atoms, and another division would give other shares.", "zero_of_the_shifts": "The blank only adds HfO₂ to HfO₂, which should shift nothing, yet its vacuum step lies 0.26 ± 0.05 V from that of the stack with no layer, for an unknown cause. So the zero of these shifts is unsure by about that much, and those from the blank were mostly more negative than the measured ones.", "threshold_shift_of_all_cells_V": {"mean": -0.42, "standard_error": 0.08, "cells": 127, "mean_from_the_stack_with_no_layer": -0.156}, "r2SCAN": {"vacuum_step_hafnia_less_silica_eV": -1.846, "slab_gap_eV": 2.357, "highest_filled_state_shares": {"Si": 0.0, "O": 0.95, "Hf": 0.05, "Mo": 0.0, "Ta": 0.0}, "lowest_empty_state_shares": {"Si": 0.01, "O": 0.41, "Hf": 0.02, "Mo": 0.57, "Ta": 0.0}, "threshold_shift_V": 0.366, "largest_force_left_eV_per_angstrom": 0.072, "dopants": {"Mo": {"effective_coordination_number": 4.15, "oxygen_bond_angstrom": 1.802, "share_of_its_oxygens_on_Si": 0.15, "share_of_its_oxygens_on_Hf": 0.58}, "Ta": {"effective_coordination_number": 4.92, "oxygen_bond_angstrom": 1.925, "share_of_its_oxygens_on_Si": 0.18, "share_of_its_oxygens_on_Hf": 0.64}}, "Si_O_Si_bridges": 43, "oxygens_on_one_Si": 10, "O_O_bonds": 0}, "structure_from_the_learned_potentials": {"cell_angstrom": [10.5, 10.5, 30.0], "elements": "Si O Si O O O O O O Si O O Si O O O Si O O O Si O O O Si O O O O O Si O Si Si Si Si Si Si O O O O O Si Si O O O Si O O Si O Si Si O O Si O Si O O O O Si O O O O O Si O O Hf O O O O O O O O Hf Hf O Hf O O Hf O O O O O O O O O Hf Hf Hf Hf Hf Hf Hf O Hf O O O O O Hf Hf Hf Hf O O O Hf O O O Hf O O O Hf O O O O O Hf Hf O O O O Hf O Hf O O O O O O O O O Mo O O O O Ta O O Mo O O Mo Mo O Mo O O O Mo Ta O O O O", "tags": "0010100110000100011111110000010100001110001101101101011001100100011011102112212211121121212121122212121112211112112122112222112222121221121212211111111111111111111111111111111", "positions_angstrom": [[4.132, 8.754, 5.705], [2.688, 8.373, 5.004], [1.064, 10.483, 11.246], [7.721, 10.191, 6.067], [6.433, 10.088, 12.486], [3.812, 10.216, 6.313], [1.936, 1.716, 5.824], [4.869, 4.924, 10.271], [5.779, 7.839, 14.16], [5.612, 3.394, 6.417], [0.353, 2.418, 7.914], [10.269, 0.332, 6.42], [8.254, 7.881, 8.241], [9.666, 2.909, 10.069], [8.756, 3.938, 7.676], [3.432, 5.638, 8.124], [9.342, 2.672, 8.507], [2.198, 0.949, 10.578], [0.674, 7.274, 12.511], [4.433, 2.32, 10.059], [4.56, 6.626, 14.248], [6.913, 3.326, 10.256], [8.787, 5.234, 10.882], [1.601, 6.434, 10.002], [0.407, 1.832, 6.375], [3.043, 1.366, 8.093], [9.001, 9.326, 8.224], [4.945, 4.82, 5.994], [0.233, 7.231, 5.325], [1.299, 9.049, 10.534], [9.237, 6.753, 5.764], [3.515, 7.928, 9.487], [8.638, 3.799, 6.049], [2.546, 6.866, 8.749], [3.883, 5.871, 6.569], [1.753, 7.31, 5.851], [0.817, 7.547, 10.905], [7.721, 4.121, 11.415], [4.452, 10.18, 9.982], [9.83, 2.774, 5.548], [2.514, 5.866, 5.673], [5.71, 3.415, 8.022], [0.526, 2.397, 12.656], [0.761, 2.006, 14.245], [7.04, 8.724, 5.848], [6.64, 5.148, 12.114], [7.576, 1.301, 17.277], [8.46, 1.379, 8.029], [5.428, 3.515, 9.621], [10.068, 0.649, 11.104], [4.424, 7.41, 6.594], [8.554, 6.836, 10.849], [5.634, 8.903, 5.043], [5.301, 5.904, 11.505], [9.816, 2.214, 11.545], [9.16, 6.843, 7.386], [8.917, 5.226, 5.336], [3.542, 1.022, 9.646], [7.594, 7.294, 9.623], [3.354, 1.25, 6.525], [6.888, 8.104, 7.369], [9.858, 7.543, 10.26], [7.098, 3.296, 5.752], [4.581, 2.198, 6.013], [8.854, 0.055, 7.179], [0.729, 3.447, 15.023], [2.212, 1.618, 17.67], [1.863, 7.658, 7.47], [5.397, 7.492, 11.07], [4.327, 5.93, 12.806], [4.268, 8.683, 10.702], [8.114, 7.74, 5.101], [9.071, 1.524, 24.942], [9.03, 7.719, 17.654], [6.98, 2.335, 14.772], [6.262, 1.522, 24.992], [9.072, 5.027, 24.94], [7.888, 8.416, 21.435], [1.332, 3.273, 23.181], [3.827, 8.523, 24.943], [2.937, 6.158, 16.934], [5.097, 2.417, 17.504], [4.388, 4.518, 16.976], [10.366, 10.271, 24.569], [10.246, 0.483, 17.797], [3.834, 3.153, 20.754], [3.822, 1.529, 24.938], [6.996, 10.439, 19.452], [7.699, 1.524, 23.469], [4.514, 0.009, 14.636], [3.863, 6.772, 22.983], [7.407, 10.223, 15.055], [9.078, 8.525, 24.943], [4.681, 1.264, 20.034], [4.986, 5.621, 15.395], [3.819, 5.027, 24.944], [6.261, 5.022, 24.994], [3.857, 3.28, 22.983], [3.662, 1.472, 16.328], [5.116, 6.774, 24.569], [2.716, 9.593, 13.905], [2.451, 5.025, 23.467], [9.352, 3.025, 20.762], [9.144, 6.816, 20.831], [3.669, 6.914, 20.795], [6.582, 3.274, 23.18], [10.369, 6.774, 24.565], [3.664, 9.04, 12.198], [6.172, 4.818, 17.875], [3.313, 3.987, 18.927], [7.889, 1.582, 21.351], [9.108, 3.272, 22.986], [1.524, 4.944, 19.298], [6.378, 1.877, 19.011], [7.699, 5.024, 23.469], [3.476, 10.322, 20.836], [9.111, 10.272, 22.985], [1.012, 5.024, 24.99], [5.76, 3.472, 20.311], [8.548, 10.171, 20.687], [1.012, 1.523, 24.996], [6.268, 8.525, 24.995], [6.585, 10.273, 23.177], [5.111, 3.274, 24.567], [2.329, 6.719, 19.425], [7.319, 8.715, 17.534], [6.587, 6.775, 23.182], [5.119, 10.272, 24.567], [1.335, 10.274, 23.181], [3.862, 10.27, 22.986], [10.416, 5.226, 20.523], [9.112, 6.775, 22.983], [0.63, 2.943, 19.529], [2.454, 8.525, 23.469], [2.448, 1.524, 23.47], [2.599, 1.625, 21.378], [2.795, 4.953, 21.285], [1.338, 6.776, 23.175], [1.201, 10.157, 12.825], [10.362, 3.272, 24.569], [8.036, 3.282, 19.299], [7.704, 8.524, 23.47], [1.019, 8.522, 24.992], [2.659, 8.54, 21.443], [10.102, 1.008, 20.425], [0.712, 4.688, 17.41], [9.303, 5.246, 14.268], [9.851, 1.284, 14.785], [7.948, 5.085, 21.315], [8.505, 2.938, 12.25], [3.248, 7.555, 14.554], [8.171, 1.543, 15.648], [4.974, 7.58, 17.728], [9.263, 8.037, 15.255], [0.845, 6.365, 15.094], [3.56, 3.268, 15.713], [9.687, 7.002, 13.813], [9.053, 5.894, 16.77], [4.847, 10.301, 17.416], [5.658, 9.014, 18.302], [5.451, 6.141, 20.297], [8.123, 6.438, 19.101], [10.067, 4.584, 16.019], [0.902, 1.107, 18.871], [4.766, 8.864, 20.002], [6.065, 9.639, 14.052], [2.112, 1.157, 14.689], [8.985, 3.225, 16.343], [9.542, 8.492, 19.561], [1.853, 7.348, 16.209], [6.778, 5.046, 19.605], [1.909, 10.263, 19.522], [2.047, 9.143, 15.85], [8.408, 7.355, 12.409], [0.602, 7.616, 17.449]]}, "structure_after_r2SCAN": {"cell_angstrom": [10.5, 10.5, 30.0], "elements": "Si O Si O O O O O O Si O O Si O O O Si O O O Si O O O Si O O O O O Si O Si Si Si Si Si Si O O O O O Si Si O O O Si O O Si O Si Si O O Si O Si O O O O Si O O O O O Si O O Hf O O O O O O O O Hf Hf O Hf O O Hf O O O O O O O O O Hf Hf Hf Hf Hf Hf Hf O Hf O O O O O Hf Hf Hf Hf O O O Hf O O O Hf O O O Hf O O O O O Hf Hf O O O O Hf O Hf O O O O O O O O O Mo O O O O Ta O O Mo O O Mo Mo O Mo O O O Mo Ta O O O O", "tags": "0010100110000100011111110000010100001110001101101101011001100100011011102112212211121121212121122212121112211112112122112222112222121221121212211111111111111111111111111111111", "positions_angstrom": [[4.132, 8.754, 5.705], [2.688, 8.373, 5.004], [0.997, 10.518, 11.131], [7.721, 10.191, 6.067], [6.375, 10.225, 12.15], [3.812, 10.216, 6.313], [1.936, 1.716, 5.824], [4.875, 4.974, 10.193], [5.749, 8.005, 13.916], [5.612, 3.394, 6.417], [0.353, 2.418, 7.914], [10.269, 0.332, 6.42], [8.254, 7.881, 8.241], [9.647, 2.989, 10.042], [8.756, 3.938, 7.676], [3.432, 5.638, 8.124], [9.342, 2.672, 8.507], [2.186, 0.96, 10.546], [0.625, 7.382, 12.371], [4.4, 2.36, 10.072], [4.53, 6.808, 14.038], [6.871, 3.334, 10.283], [8.762, 5.247, 10.903], [1.587, 6.443, 9.98], [0.407, 1.832, 6.375], [3.043, 1.366, 8.093], [9.001, 9.326, 8.224], [4.945, 4.82, 5.994], [0.233, 7.231, 5.325], [1.187, 9.106, 10.371], [9.237, 6.753, 5.764], [3.486, 7.955, 9.476], [8.638, 3.799, 6.049], [2.546, 6.866, 8.749], [3.883, 5.871, 6.569], [1.753, 7.31, 5.851], [0.762, 7.599, 10.766], [7.677, 4.151, 11.422], [4.467, 10.221, 9.887], [9.83, 2.774, 5.548], [2.514, 5.866, 5.673], [5.71, 3.415, 8.022], [0.562, 2.483, 12.466], [0.747, 2.126, 14.055], [7.04, 8.724, 5.848], [6.594, 5.21, 12.078], [7.543, 1.396, 16.993], [8.46, 1.379, 8.029], [5.408, 3.534, 9.605], [10.001, 0.693, 11.025], [4.424, 7.41, 6.594], [8.518, 6.837, 10.776], [5.634, 8.903, 5.043], [5.29, 5.976, 11.401], [9.784, 2.259, 11.476], [9.16, 6.843, 7.386], [8.917, 5.226, 5.336], [3.537, 1.056, 9.626], [7.537, 7.25, 9.572], [3.354, 1.25, 6.525], [6.888, 8.104, 7.369], [9.815, 7.493, 10.11], [7.098, 3.296, 5.752], [4.581, 2.198, 6.013], [8.854, 0.055, 7.179], [0.713, 3.576, 14.79], [2.193, 1.83, 17.344], [1.863, 7.658, 7.47], [5.428, 7.567, 10.984], [4.241, 6.062, 12.632], [4.296, 8.741, 10.62], [8.114, 7.74, 5.101], [8.948, 1.698, 24.511], [8.952, 7.889, 17.262], [6.914, 2.485, 14.545], [6.139, 1.696, 24.562], [8.949, 5.201, 24.509], [7.785, 8.572, 21.016], [1.209, 3.447, 22.75], [3.704, 8.697, 24.512], [2.893, 6.247, 16.666], [5.079, 2.571, 17.227], [4.366, 4.644, 16.673], [10.243, 10.445, 24.138], [10.22, 0.701, 17.369], [3.776, 3.31, 20.362], [3.699, 1.703, 24.507], [6.9, 10.538, 19.107], [7.576, 1.698, 23.039], [4.515, 0.2, 14.367], [3.74, 6.946, 22.553], [7.408, 10.377, 14.679], [8.955, 8.699, 24.512], [4.647, 1.43, 19.732], [4.996, 5.81, 15.161], [3.696, 5.201, 24.513], [6.138, 5.196, 24.563], [3.734, 3.454, 22.553], [3.675, 1.637, 16.024], [4.993, 6.947, 24.138], [2.687, 9.735, 13.763], [2.328, 5.198, 23.037], [9.29, 3.214, 20.352], [9.064, 7.0, 20.428], [3.602, 7.118, 20.393], [6.459, 3.448, 22.749], [10.246, 6.947, 24.134], [3.693, 9.146, 12.1], [6.182, 4.962, 17.463], [3.256, 4.155, 18.56], [7.766, 1.758, 20.892], [8.985, 3.446, 22.555], [1.474, 5.125, 18.976], [6.363, 2.012, 18.735], [7.576, 5.198, 23.038], [3.378, 10.489, 20.423], [8.988, 10.446, 22.554], [0.889, 5.198, 24.56], [5.698, 3.654, 19.937], [8.487, 10.323, 20.298], [0.889, 1.696, 24.566], [6.145, 8.699, 24.564], [6.462, 10.446, 22.746], [4.988, 3.448, 24.136], [2.244, 6.915, 19.06], [7.236, 8.898, 17.147], [6.464, 6.949, 22.752], [4.996, 10.446, 24.137], [1.212, 10.448, 22.75], [3.739, 10.444, 22.555], [10.324, 5.387, 20.161], [8.989, 6.949, 22.552], [0.576, 3.122, 19.17], [2.331, 8.699, 23.038], [2.325, 1.698, 23.039], [2.489, 1.794, 20.94], [2.697, 5.12, 20.878], [1.215, 6.949, 22.744], [1.127, 10.155, 12.704], [10.239, 3.446, 24.138], [7.992, 3.472, 18.897], [7.581, 8.698, 23.04], [0.896, 8.696, 24.561], [2.541, 8.725, 21.025], [10.017, 1.184, 20.014], [0.652, 4.834, 17.116], [9.268, 5.37, 13.994], [9.822, 1.402, 14.531], [7.853, 5.27, 20.906], [8.482, 2.952, 12.227], [3.212, 7.71, 14.378], [8.13, 1.677, 15.373], [4.9, 7.747, 17.367], [9.234, 8.216, 15.09], [0.803, 6.509, 14.869], [3.603, 3.414, 15.357], [9.661, 7.147, 13.651], [8.976, 6.016, 16.467], [4.763, 10.464, 17.106], [5.6, 9.168, 17.953], [5.353, 6.308, 19.843], [8.033, 6.635, 18.717], [10.015, 4.714, 15.741], [0.851, 1.298, 18.484], [4.685, 9.009, 19.653], [6.024, 9.802, 13.728], [2.094, 1.276, 14.472], [8.945, 3.334, 16.062], [9.47, 8.689, 19.185], [1.824, 7.479, 15.998], [6.713, 5.219, 19.2], [1.821, 10.414, 19.102], [2.02, 9.289, 15.692], [8.36, 7.482, 12.277], [0.536, 7.704, 17.201]]}, "run_times": ["melt and quench of 2 cells with the learned potential PET-MAD, 64 runs (175 atoms): 2,414 to 6,155 s each on 4 vCPUs (AMD EPYC, Intel Xeon).", "r²SCAN relaxation, 128 runs (175 atoms): 132 to 1,248 s each on 16 vCPUs (AMD EPYC, Intel Xeon).", "HSE06 single point, 4 runs (175 atoms): 655 to 1,782 s each on 16 vCPUs (AMD EPYC, Intel Xeon)."]}